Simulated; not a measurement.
{"formula": "Y3Ag2Ga", "space_group": "P-3m1", "property": "plasma frequency and Fermi velocity", "method": {"name": "r²SCAN", "program": "The DFT code and BoltzTraP2 26.3.1", "known_error": "In our tests on 28 metals, its plasma frequencies missed the measured ones by 13% in the median and were mostly too high, most of all in the magnets Fe and FeSn, at 1.7 and 2.6 times the measured."}, "notes": ["BoltzTraP2 interpolated the bands from 1117 irreducible k-points. The sums over the Fermi surface are at 300 K, without spin–orbit coupling. The plasma frequency is Drude's, unscreened. All electrons are taken to have one mean free path λ, which isn't calculated. Correlations that make electrons heavier are left out."], "structure": {"cell": {"a": 5.105, "c": 6.266}, "sites": [["Y", "1a", 0, 0, 0], ["Y", "2d", "1/3", "2/3", 0.3368], ["Ag", "2d", "1/3", "2/3", 0.8363], ["Ga", "1b", 0, 0, 0.5]], "relaxed_in": "r²SCAN", "starting_structure": "a calculated one from the Alexandria database"}, "values": {"plasma_frequency_eV": 3.66, "rms_fermi_velocity_1e5_m_per_s": 4.14, "resistivity_times_mean_free_path_1e-16_ohm_m2": 16.3, "lowest_plasma_frequency_eV": 3.43, "highest_plasma_frequency_eV": 3.77, "resistivity_times_mean_free_path_along_best_axis_1e-16_ohm_m2": 15.3, "resistivity_times_mean_free_path_along_worst_axis_1e-16_ohm_m2": 18.8}, "ground_state": {"method": "r²SCAN", "program": "dft", "energy_above_hull_meV_per_atom": 23, "magnetic_order": "none"}, "notes_on_the_results": {"notes": ["The plasma frequency is 3.77 eV in the ab plane and 3.43 along c, with a root mean square of 3.66. On their own k-mesh, these sums have 0.71 states per eV and atom at the Fermi level.", "The resistivity times λ is 15.3 × 10⁻¹⁶ Ω m² in the ab plane and 18.8 along c, with a harmonic mean of 16.3."]}, "run_times": {"this_property": ["r²SCAN single point with band energies, 2 runs (6 atoms, 448 k-points): 14 s (bands at 62 k-points) and 17 s (bands at 181 k-points) on 4 vCPUs (AMD EPYC).", "r²SCAN single point with band energies, 5 runs (6 atoms, 448 k-points): from 9 s (bands at 394 k-points) to 13 s (bands at 1,117 k-points) on 16 vCPUs (AMD EPYC), summing to 50 s.", "BoltzTraP2, band interpolation and Boltzmann transport, 4 runs (6 atoms, 5 bands): from 5 s (62 irreducible k-points) to 10 s (1,117 irreducible k-points) on 4 vCPUs (Intel Xeon), summing to 25 s.", "Together these used 17 vCPU-minutes."]}}